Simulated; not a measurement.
{"series": "The ions of WOₙ, in the gas", "what_changes": "the number of O ligands, n", "about": "These values are gathered from the members' own records, and the series may have further members that aren't given here. A pair of members is compared in the methods that have both. The methods disagree on it if two put it in opposite orders, each by more than any stated margin, and it's otherwise too close to tell if one is within that margin. Signs are counted likewise. A percentage is null where the mean size is within the margin. Agreement between methods doesn't show that they're right.", "quantities": [{"quantity": "the vertical ionisation energy, in eV", "methods_and_checks": ["Single points in PySCF, in a triple-zeta basis with diffuse functions (quadruple zeta for CCSD(T)), on ωB97X-D3(BJ) structures, with a shared spin–orbit shift and, unless the value is vertical, zero-point energy. A member may never have been made. The check that follows covers only the members that are marked as within it. On 24 measured vertical ionisation energies of transition metals' compounds (d⁰ and d¹⁰ halides and oxides, metallocenes and two carbonyls), ωB97M-V is off by a mean of 0.22 eV (2.3%), which passes the limit of 5% that was set beforehand, as do its trends."], "members": [{"member": "WO", "note": "The methods disagree on the spin of WO: the singlet is lower in r²SCAN-D4, by up to 0.03 eV. The relaxed WO is taken as the triplet in every method.", "ωB97M-V": 8.09, "PBE0-D3(BJ)": 7.76, "r²SCAN-D4": 7.59, "B2GP-PLYP-D3(BJ)": 7.89, "CCSD(T)": 7.95}, {"member": "WO2", "note": "In ωB97M-V, WO2 is a mixture of spins (⟨S²⟩ is 0.44, against 0.00 for a pure singlet), and no energy is corrected for that.", "ωB97M-V": 8.89, "PBE0-D3(BJ)": 8.78, "r²SCAN-D4": 8.73, "B2GP-PLYP-D3(BJ)": 8.66, "CCSD(T)": 8.68}, {"member": "WO3", "note": "In the reference determinant of B2GP-PLYP-D3(BJ), WO3⁺ at the neutral's structure is a mixture of spins (⟨S²⟩ is 0.99, against 0.75 for a pure doublet), which makes B2GP-PLYP-D3(BJ) less sure.", "ωB97M-V": 11.42, "PBE0-D3(BJ)": 11.25, "r²SCAN-D4": 11.06, "B2GP-PLYP-D3(BJ)": 11.77, "CCSD(T)": 11.4}], "agreement": {"margin": 0.05, "all methods": {"on_each_member's_sign": {"agree": 3, "disagree": 0}, "on_each_pair's_order": {"agree": 3, "disagree": 0}}, "PBE0-D3(BJ) against ωB97M-V": {"on_each_member's_sign": {"agree": 3, "disagree": 0}, "on_each_pair's_order": {"agree": 3, "disagree": 0}, "mean_difference": -0.203, "mean_absolute_difference_as_percent_of_the_mean_size": 2.1, "mean_absolute_difference_in_changes_between_members_as_percent_of_their_mean_size": 6.6}, "r²SCAN-D4 against ωB97M-V": {"on_each_member's_sign": {"agree": 3, "disagree": 0}, "on_each_pair's_order": {"agree": 3, "disagree": 0}, "mean_difference": -0.34, "mean_absolute_difference_as_percent_of_the_mean_size": 3.6, "mean_absolute_difference_in_changes_between_members_as_percent_of_their_mean_size": 10.2}, "B2GP-PLYP-D3(BJ) against ωB97M-V": {"on_each_member's_sign": {"agree": 3, "disagree": 0}, "on_each_pair's_order": {"agree": 3, "disagree": 0}, "mean_difference": -0.0267, "mean_absolute_difference_as_percent_of_the_mean_size": 2.7, "mean_absolute_difference_in_changes_between_members_as_percent_of_their_mean_size": 17.4}, "CCSD(T) against ωB97M-V": {"on_each_member's_sign": {"agree": 3, "disagree": 0}, "on_each_pair's_order": {"agree": 3, "disagree": 0}, "mean_difference": -0.123, "mean_absolute_difference_as_percent_of_the_mean_size": 1.3, "mean_absolute_difference_in_changes_between_members_as_percent_of_their_mean_size": 5.7}}}, {"quantity": "the adiabatic ionisation energy, in eV", "methods_and_checks": ["Single points in PySCF, in a triple-zeta basis with diffuse functions (quadruple zeta for CCSD(T)), on ωB97X-D3(BJ) structures, with a shared spin–orbit shift and, unless the value is vertical, zero-point energy. A member may never have been made. Each ion has the lowest form that any start reached. Other isomers weren't searched for, and may lie lower. The check that follows covers only the members that are marked as within it. On 23 measured adiabatic ionisation energies of transition metals' compounds (small oxides, carbonyls, Cp compounds and three monofluorides), ωB97M-V is off by a mean of 0.22 eV (2.9%), which passes the limit of 5% that was set beforehand, as do its trends."], "members": [{"member": "WO", "note": "The methods disagree on the spin of WO: the singlet is lower in r²SCAN-D4, by up to 0.03 eV. The relaxed WO is taken as the triplet in every method.", "ωB97M-V": 8.07, "PBE0-D3(BJ)": 7.74, "r²SCAN-D4": 7.58, "B2GP-PLYP-D3(BJ)": 7.88, "CCSD(T)": 7.96}, {"member": "WO2", "note": "In ωB97M-V, WO2 is a mixture of spins (⟨S²⟩ is 0.44, against 0.00 for a pure singlet), and no energy is corrected for that.", "ωB97M-V": 8.83, "PBE0-D3(BJ)": 8.71, "r²SCAN-D4": 8.69, "B2GP-PLYP-D3(BJ)": 8.59, "CCSD(T)": 8.68}, {"member": "WO3", "ωB97M-V": 11.04, "PBE0-D3(BJ)": 10.94, "r²SCAN-D4": 10.87, "B2GP-PLYP-D3(BJ)": 11.14, "CCSD(T)": 11.07}], "agreement": {"margin": 0.05, "all methods": {"on_each_member's_sign": {"agree": 3, "disagree": 0}, "on_each_pair's_order": {"agree": 3, "disagree": 0}}, "PBE0-D3(BJ) against ωB97M-V": {"on_each_member's_sign": {"agree": 3, "disagree": 0}, "on_each_pair's_order": {"agree": 3, "disagree": 0}, "mean_difference": -0.183, "mean_absolute_difference_as_percent_of_the_mean_size": 2.0, "mean_absolute_difference_in_changes_between_members_as_percent_of_their_mean_size": 7.7}, "r²SCAN-D4 against ωB97M-V": {"on_each_member's_sign": {"agree": 3, "disagree": 0}, "on_each_pair's_order": {"agree": 3, "disagree": 0}, "mean_difference": -0.267, "mean_absolute_difference_as_percent_of_the_mean_size": 2.9, "mean_absolute_difference_in_changes_between_members_as_percent_of_their_mean_size": 11.8}, "B2GP-PLYP-D3(BJ) against ωB97M-V": {"on_each_member's_sign": {"agree": 3, "disagree": 0}, "on_each_pair's_order": {"agree": 3, "disagree": 0}, "mean_difference": -0.11, "mean_absolute_difference_as_percent_of_the_mean_size": 1.9, "mean_absolute_difference_in_changes_between_members_as_percent_of_their_mean_size": 11.4}, "CCSD(T) against ωB97M-V": {"on_each_member's_sign": {"agree": 3, "disagree": 0}, "on_each_pair's_order": {"agree": 3, "disagree": 0}, "mean_difference": -0.0767, "mean_absolute_difference_as_percent_of_the_mean_size": 1.0, "mean_absolute_difference_in_changes_between_members_as_percent_of_their_mean_size": 6.1}}}, {"quantity": "the adiabatic electron affinity, in eV", "methods_and_checks": ["Single points in PySCF, in a triple-zeta basis with diffuse functions (quadruple zeta for CCSD(T)), on ωB97X-D3(BJ) structures, with a shared spin–orbit shift and, unless the value is vertical, zero-point energy. A member may never have been made. Each ion has the lowest form that any start reached. Other isomers weren't searched for, and may lie lower. The check that follows covers only the members that are marked as within it. On 36 measured adiabatic electron affinities of transition metals' compounds (mostly oxides and carbonyls, with only two halides), ωB97M-V is off by a mean of 0.20 eV (9.8%), which passes the limit of 12% that was set beforehand, as do its trends."], "members": [{"member": "WO", "note": "It's within the check. The methods disagree on the spin of WO: the singlet is lower in r²SCAN-D4, by up to 0.03 eV. The relaxed WO is taken as the triplet in every method. The spin–orbit shift, which is only rough for a transition metal's ions, is 0.10 eV for this value.", "ωB97M-V": 0.99, "PBE0-D3(BJ)": 1.05, "r²SCAN-D4": 1.16, "B2GP-PLYP-D3(BJ)": 0.84, "CCSD(T)": 0.93}, {"member": "WO2", "note": "It's within the check. In ωB97M-V, WO2 is a mixture of spins (⟨S²⟩ is 0.44, against 0.00 for a pure singlet), and no energy is corrected for that. In the reference determinant of CCSD(T), WO2⁻ is a mixture of spins (⟨S²⟩ is 1.09, against 0.75 for a pure doublet), which makes CCSD(T) and B2GP-PLYP-D3(BJ) less sure.", "ωB97M-V": 2.18, "PBE0-D3(BJ)": 2.09, "r²SCAN-D4": 2.1, "B2GP-PLYP-D3(BJ)": 1.96, "CCSD(T)": 2.07}, {"member": "WO3", "note": "It's within the check.", "ωB97M-V": 3.6, "PBE0-D3(BJ)": 3.45, "r²SCAN-D4": 3.39, "B2GP-PLYP-D3(BJ)": 3.28, "CCSD(T)": 3.44}], "agreement": {"margin": 0.05, "all methods": {"on_each_member's_sign": {"agree": 3, "disagree": 0}, "on_each_pair's_order": {"agree": 3, "disagree": 0}}, "PBE0-D3(BJ) against ωB97M-V": {"on_each_member's_sign": {"agree": 3, "disagree": 0}, "on_each_pair's_order": {"agree": 3, "disagree": 0}, "mean_difference": -0.06, "mean_absolute_difference_as_percent_of_the_mean_size": 4.4, "mean_absolute_difference_in_changes_between_members_as_percent_of_their_mean_size": 8.0}, "r²SCAN-D4 against ωB97M-V": {"on_each_member's_sign": {"agree": 3, "disagree": 0}, "on_each_pair's_order": {"agree": 3, "disagree": 0}, "mean_difference": -0.04, "mean_absolute_difference_as_percent_of_the_mean_size": 6.8, "mean_absolute_difference_in_changes_between_members_as_percent_of_their_mean_size": 14.6}, "B2GP-PLYP-D3(BJ) against ωB97M-V": {"on_each_member's_sign": {"agree": 3, "disagree": 0}, "on_each_pair's_order": {"agree": 3, "disagree": 0}, "mean_difference": -0.23, "mean_absolute_difference_as_percent_of_the_mean_size": 10.2, "mean_absolute_difference_in_changes_between_members_as_percent_of_their_mean_size": 6.5}, "CCSD(T) against ωB97M-V": {"on_each_member's_sign": {"agree": 3, "disagree": 0}, "on_each_pair's_order": {"agree": 3, "disagree": 0}, "mean_difference": -0.11, "mean_absolute_difference_as_percent_of_the_mean_size": 4.9, "mean_absolute_difference_in_changes_between_members_as_percent_of_their_mean_size": 3.8}}}, {"quantity": "the peak of the total cross section for ionisation by electrons, in Å²", "methods_and_checks": ["The binary-encounter-Bethe (BEB) model, on PySCF's Hartree–Fock orbitals with its threshold moved to DFT's ionisation energy, or on G₀W₀'s levels from ωB97X-D3(BJ). Both have core potentials beyond Ne. On 1 measured peak cross section of a transition metal's compound, BEB on Hartree–Fock's levels is off by 0.30 Å² (2.0%), but that is too few to judge."], "members": [{"member": "WO", "note": "The methods disagree on the spin of WO: the singlet is lower in r²SCAN-D4, by up to 0.03 eV. The relaxed WO is taken as the triplet in every method.", "BEB on Hartree–Fock's levels": 6.37, "BEB on G₀W₀'s levels": 7.66}, {"member": "WO2", "note": "In ωB97M-V, WO2 is a mixture of spins (⟨S²⟩ is 0.44, against 0.00 for a pure singlet), and no energy is corrected for that.", "BEB on Hartree–Fock's levels": 7.25, "BEB on G₀W₀'s levels": 8.22}, {"member": "WO3", "BEB on Hartree–Fock's levels": 8.4, "BEB on G₀W₀'s levels": 9.43}], "agreement": {"BEB on G₀W₀'s levels against BEB on Hartree–Fock's levels": {"on_each_member's_sign": {"agree": 3, "disagree": 0}, "on_each_pair's_order": {"agree": 3, "disagree": 0}, "mean_difference": 1.1, "mean_absolute_difference_as_percent_of_the_mean_size": 14.9, "mean_absolute_difference_in_changes_between_members_as_percent_of_their_mean_size": 15.8}}}, {"quantity": "the mean static electronic polarisability, in Å³", "methods_and_checks": ["ωB97M-V without its VV10 term, in PySCF, with all electrons in x2c-TZVPPall and diffuse functions. The polarisability is the electronic part alone, from the dipole in small static fields. The check that follows covers only the members that are marked as within it. On 16 measured polarisabilities (of hydrides, halides, three metallocenes and OsO4), ωB97M-V is off by a mean of 0.31 Å³ (3.6%), which passes the limit of 6% that was set beforehand, as do its trends."], "members": [{"member": "WO", "note": "The methods disagree on the spin of WO: the singlet is lower in r²SCAN-D4, by up to 0.03 eV. The relaxed WO is taken as the triplet in every method.", "ωB97M-V": 9.79}, {"member": "WO2", "note": "In ωB97M-V, WO2 is a mixture of spins (⟨S²⟩ is 0.44, against 0.00 for a pure singlet), and no energy is corrected for that.", "ωB97M-V": 8.46}, {"member": "WO3", "ωB97M-V": 6.61}]}]}